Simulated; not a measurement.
{"material": "P6/mmm YB₂(10-11) on P2₁/c MoO₂(010)", "family": "joints between two conductors", "design": {"substrate": "MoO2", "film": "YB2", "fit": 1}, "method": "One abrupt interface between two stoichiometric slabs in vacuum, at 0 K, with the film strained to the substrate. Indices are on the axes of each space group's standard setting. Each crystal was relaxed beforehand in r²SCAN+rVV10 in VASP. The learned potential PET-MAD ranked its faces and endings, and with D3 chose the arrangement, and but for magnetic metals and some other magnets set the film's thinning and inner displacements and each slab's far face, which DFT holds as they are. r²SCAN+rVV10 in our DFT code (PAW, 480 eV, dipole correction) relaxed up to 6 Å on each side of the interface, and the same atoms of each slab alone, for up to three pairs of endings. The values are those of the pair with the highest work of separation less the cost of its two cuts, which is the potential's less what the bare slabs gain in DFT.", "check_against_measurements": {"summary": "The works were compared with published values for 30 pairs. The 6 pairs of solid elements, whose values rest on estimated surface energies, were 0.27 J/m² off (root mean square), but the 24 of a metal on a carbide, nitride or boride, mostly measured as liquid drops and then raised by 28% (the median by which the solid metals' calculated surface energies exceed their liquids' measured surface tensions), were 1.3 J/m² too high on average, and their differences hardly beat predicting none (1.15 against 1.26 J/m²). The work functions of 41 faces, nearly all of elements, were 0.31 eV off, and 0.11 eV too low on average. Works between other compounds, and the distance, are unchecked. About a fifth of the library was added after this comparison: most of its magnets, ordered alloys and semimetals, every crystal of over 24 atoms, and those with Pr, Nd or a noble gas.", "properties": {"work of separation": {"bar": "missed, with an error in a change of 1.18 J/m², against a bar of 0.45 and 1.44 for predicting no change", "least_change_taken_as_resolved": "1.45 J/m²"}, "contact potential": {"bar": "missed, with an error in a change of 0.41 eV, against a bar of 0.30 and 0.82 for predicting no change", "least_change_taken_as_resolved": "0.45 eV"}}}, "warnings": ["MoO₂ is taken to have no magnetic order, and so has no spin here, whether or not r²SCAN would give it a moment.", "Nothing tests how far the two crystals would react in time, or whether this interface could be grown. Other faces, endings or oxygen contents can give very different values."], "caution": "Some of these results are doubtful; see the notes after them.", "substrate": {"formula": "MoO2", "space_group": "P2_1/c", "lattice_lengths_A": [5.534, 4.865, 5.636], "face": "(010)", "cells_in_the_ending": 1, "outer_planes_before_relaxing": "O₂, Mo₂ at 1.1 Å, O₂ at 2.1 Å, O₂ at 2.5 Å", "on_the_relaxed_bare_face": "each element's outermost atom lies at a depth of 0.0 Å for O and 1.3 Å for Mo", "bare_work_function_eV": 6.1}, "film": {"formula": "YB2", "space_group": "P6/mmm", "lattice_lengths_A": [3.296, 3.296, 3.86], "face": "(10-11)", "cells_in_the_ending": 1, "outer_planes_before_relaxing": "B, Y at 0.4 Å, B at 0.8 Å, B at 2.3 Å", "on_the_relaxed_bare_face": "each element's outermost atom lies at a depth of 0.0 Å for B and 0.0 Å for Y", "note": "The lattice lengths are the unstrained crystal's, and the bare levels the strained film's.", "bare_work_function_eV": 3.32}, "fit": "5 cells of YB₂(10-11) on 3 of MoO₂(010), with [1-543] along [201], in 80.9 Å² and 180 atoms; the film is strained by +1.9% and +0.3% in the plane and −0.3% along its normal", "values": {"work_of_separation_J_per_m2": 2.38, "shortest_distance_across_A": 1.44, "contact_potential_eV": -2.78}, "standard_errors": {}, "definitions": {"work_of_separation_J_per_m2": "The energy to part the interface into two relaxed slabs, with the film still strained.", "shortest_distance_across_A": "The shortest distance between an atom of the substrate and one of the film.", "contact_potential_eV": "The film's work function less the substrate's, on the bare faces that join."}, "search": ["the learned potential PET-MAD, with D3's dispersion, relaxed 32 placings, and has a work of separation of 2.35 J/m² for this one", "MoO₂ ends, before relaxing and in one cell of its face, in O₂, Mo₂ at 1.1 Å, O₂ at 2.1 Å, O₂ at 2.5 Å", "YB₂ ends, before relaxing and in one cell of its face, in B, Y at 0.4 Å, B at 0.8 Å, B at 2.3 Å"], "other_endings": [], "bonding": "shortest distance across 1.44 Å (B–O, the film's atom first); contacts within 1.17 times their covalent radii and 0.7 Å of both atoms' shortest: B–O 3.7 per nm² at 1.44–1.50 Å, Y–O 7.4 per nm² at 2.18–2.73 Å, B–Mo 3.7 per nm² at 2.26–2.56 Å", "structure": {"cell_A": [[-8.232, 4.871, 0.0], [-8.369, -4.871, 0.0], [0.0, 0.0, 38.4]], "symbols": "O O Mo Mo O O O O Mo Mo O O O O Mo Mo O O O O Mo Mo O O O O Mo Mo O O O O Mo Mo O O O O Mo Mo O O O O Mo Mo O O O O Mo Mo O O O O Mo Mo O O O O Mo Mo O O O O Mo Mo O O O O Mo Mo O O O O Mo Mo O O O O Mo Mo O O B Y B B Y B B Y B B Y B B Y B B Y B B Y B B Y B B Y B B Y B B Y B B Y B B Y B B Y B B Y B B Y B B Y B B Y B B Y B B Y B B Y B B Y B B Y B B Y B B Y B B Y B B Y B B Y B B Y B B Y B", "substrate_atoms": 90, "positions_from_the_learned_potential_A": [[-10.91, 0.01, 6.56], [-11.92, 2.7, 6.86], [-6.16, 1.09, 7.91], [-4.8, -1.11, 8.01], [-7.83, 1.94, 8.78], [-9.24, 4.24, 8.84], [-10.61, 1.83, 9.23], [-3.63, -0.44, 9.31], [-9.01, 1.38, 10.33], [-10.31, 3.48, 10.39], [-7.43, 0.44, 11.27], [-8.68, 3.04, 11.38], [-10.11, 0.59, 11.69], [-11.56, 2.87, 11.78], [-6.2, 1.04, 12.73], [-4.86, -1.04, 12.81], [-7.75, 1.99, 13.76], [-9.2, 4.26, 13.84], [-10.64, 1.82, 14.17], [-3.64, -0.48, 14.29], [-8.99, 1.4, 15.17], [-10.29, 3.46, 15.26], [-7.49, 0.43, 16.18], [-8.67, 3.01, 16.39], [-10.1, 0.64, 16.71], [-11.41, 2.99, 16.96], [-6.1, 0.95, 17.32], [-4.55, -0.87, 18.18], [-6.52, 2.13, 18.73], [-8.11, -4.23, 19.07], [-5.37, 0.01, 6.56], [-6.39, 2.7, 6.86], [-9.0, -3.78, 7.91], [-7.5, 3.77, 8.01], [-10.67, -2.93, 8.78], [-12.08, -0.64, 8.84], [-5.08, 1.83, 9.23], [-14.7, -0.44, 9.31], [-3.47, 1.38, 10.33], [-13.15, -1.39, 10.39], [-1.9, 0.44, 11.27], [-11.52, -1.84, 11.38], [-4.58, 0.59, 11.69], [-6.03, 2.87, 11.78], [-9.04, -3.83, 12.73], [-7.56, 3.83, 12.81], [-10.59, -2.9, 13.71], [-12.06, -0.61, 13.77], [-5.06, 1.78, 14.11], [-14.7, -0.42, 14.2], [-3.42, 1.41, 15.12], [-13.13, -1.42, 15.15], [-1.89, 0.41, 16.11], [-11.51, -1.79, 16.17], [-4.32, 0.65, 16.8], [-6.05, 2.87, 16.5], [-9.18, -3.73, 17.39], [-7.45, 3.87, 17.65], [-10.77, -2.82, 18.41], [-12.51, -0.45, 18.68], [-16.44, 0.01, 6.56], [-9.22, -2.17, 6.86], [-11.7, 1.09, 7.91], [-10.34, -1.11, 8.01], [-5.13, -2.93, 8.78], [-6.54, -0.64, 8.84], [-7.92, -3.04, 9.23], [-9.17, -0.44, 9.31], [-6.31, -3.49, 10.33], [-7.61, -1.39, 10.39], [-12.97, 0.44, 11.27], [-5.98, -1.84, 11.38], [-7.41, -4.29, 11.69], [-8.86, -2.0, 11.78], [-11.74, 1.04, 12.73], [-10.4, -1.04, 12.81], [-5.06, -2.88, 13.7], [-6.52, -0.61, 13.83], [-7.96, -3.0, 14.15], [-9.2, -0.44, 14.27], [-6.3, -3.43, 15.12], [-7.59, -1.38, 15.25], [-13.03, 0.4, 16.05], [-5.96, -1.85, 16.25], [-7.42, -4.21, 16.58], [-8.81, -1.89, 16.89], [-11.9, 1.08, 17.34], [-10.5, -0.87, 17.96], [-13.02, 2.04, 18.67], [-6.6, -0.57, 18.65], [-13.05, 0.07, 31.82], [-11.41, -2.11, 31.84], [-11.38, 0.62, 31.37], [-4.72, 1.89, 29.81], [-13.05, -0.31, 29.38], [-11.42, -2.44, 29.09], [-11.41, -1.3, 27.52], [-11.37, 1.43, 27.14], [-13.06, -0.72, 26.76], [-13.05, 0.43, 25.24], [-11.41, -1.72, 24.85], [-11.38, 1.01, 24.48], [-4.72, 2.14, 22.93], [-13.06, 0.03, 22.59], [-11.42, -2.17, 22.23], [-11.39, -1.0, 20.91], [-4.66, 1.81, 20.07], [-12.91, -0.51, 20.08], [-9.73, 0.07, 31.82], [-8.09, -2.11, 31.84], [-8.06, 0.62, 31.37], [-9.77, -2.99, 29.81], [-9.73, -0.31, 29.38], [-8.1, -2.44, 29.09], [-8.09, -1.3, 27.52], [-8.05, 1.43, 27.14], [-9.74, -0.72, 26.76], [-9.73, 0.43, 25.24], [-8.09, -1.72, 24.85], [-8.05, 1.01, 24.47], [-9.77, -2.74, 23.0], [-9.72, 0.02, 22.6], [-8.08, -2.16, 22.23], [-8.1, -1.01, 20.83], [-9.78, -3.08, 20.33], [-9.73, -0.51, 20.05], [-6.41, 0.07, 31.82], [-4.77, -2.11, 31.84], [-4.74, 0.62, 31.37], [-6.45, -2.99, 29.81], [-6.41, -0.31, 29.38], [-4.78, -2.44, 29.09], [-4.77, -1.3, 27.52], [-4.73, 1.43, 27.14], [-6.42, -0.72, 26.76], [-6.41, 0.43, 25.24], [-4.77, -1.72, 24.85], [-4.74, 1.0, 24.47], [-6.45, -2.71, 22.94], [-6.4, 0.04, 22.56], [-4.79, -2.17, 22.18], [-4.79, -0.91, 20.72], [-6.43, -3.08, 20.16], [-6.47, -0.53, 20.09], [-3.09, 0.07, 31.82], [-9.68, 2.76, 31.84], [-1.42, 0.62, 31.37], [-11.36, 1.89, 29.81], [-3.09, -0.31, 29.38], [-9.69, 2.43, 29.09], [-9.68, 3.57, 27.52], [-9.78, -3.44, 27.14], [-3.1, -0.72, 26.76], [-3.09, 0.43, 25.24], [-9.69, 3.15, 24.85], [-9.78, -3.87, 24.48], [-11.37, 2.15, 22.94], [-3.11, 0.01, 22.56], [-9.7, 2.74, 22.17], [-9.73, 3.87, 20.7], [-11.38, 1.73, 20.26], [-3.18, -0.52, 19.98], [-16.37, 0.07, 31.82], [-6.36, 2.76, 31.84], [-14.7, 0.62, 31.37], [-8.04, 1.89, 29.81], [-8.0, 4.56, 29.38], [-6.37, 2.43, 29.09], [-6.36, 3.57, 27.52], [-6.46, -3.44, 27.14], [-8.01, 4.15, 26.76], [-8.13, -4.44, 25.24], [-6.37, 3.15, 24.85], [-14.69, 1.01, 24.47], [-8.04, 2.16, 22.91], [-16.37, 0.0, 22.6], [-6.35, 2.73, 22.13], [-14.7, -0.92, 20.77], [-8.09, 1.72, 20.18], [-8.04, 4.32, 19.99]], "relaxed_positions_A": [[-10.91, 0.01, 6.56], [-11.92, 2.7, 6.86], [-6.16, 1.09, 7.91], [-4.8, -1.11, 8.01], [-7.83, 1.94, 8.78], [-9.24, 4.24, 8.84], [-10.61, 1.83, 9.23], [-3.63, -0.44, 9.31], [-9.01, 1.38, 10.33], [-10.31, 3.48, 10.39], [-7.43, 0.44, 11.27], [-8.68, 3.04, 11.38], [-10.11, 0.59, 11.69], [-11.56, 2.87, 11.78], [-6.2, 1.04, 12.73], [-4.86, -1.04, 12.81], [-7.75, 1.98, 13.76], [-9.2, 4.26, 13.84], [-10.63, 1.82, 14.19], [-3.63, -0.48, 14.29], [-8.99, 1.4, 15.21], [-10.26, 3.46, 15.27], [-7.53, 0.39, 16.24], [-8.63, 3.01, 16.42], [-10.15, 0.66, 16.76], [-11.38, 2.98, 16.93], [-6.07, 0.91, 17.31], [-4.5, -0.84, 18.16], [-6.54, 2.13, 18.67], [-8.08, -4.26, 18.97], [-5.37, 0.01, 6.56], [-6.39, 2.7, 6.86], [-9.0, -3.78, 7.91], [-7.5, 3.77, 8.01], [-10.67, -2.93, 8.78], [-12.08, -0.64, 8.84], [-5.08, 1.83, 9.23], [-14.7, -0.44, 9.31], [-3.47, 1.38, 10.33], [-13.15, -1.39, 10.39], [-1.9, 0.44, 11.27], [-11.52, -1.84, 11.38], [-4.58, 0.59, 11.69], [-6.03, 2.87, 11.78], [-9.04, -3.83, 12.73], [-7.56, 3.83, 12.81], [-10.6, -2.88, 13.68], [-12.08, -0.61, 13.76], [-5.05, 1.77, 14.1], [-14.71, -0.43, 14.21], [-3.4, 1.4, 15.11], [-13.1, -1.46, 15.14], [-1.89, 0.43, 16.12], [-11.48, -1.78, 16.15], [-4.28, 0.69, 16.82], [-6.02, 2.8, 16.47], [-9.21, -3.65, 17.43], [-7.32, 3.86, 17.64], [-10.83, -2.74, 18.42], [-12.73, -0.54, 18.56], [-16.44, 0.01, 6.56], [-9.22, -2.17, 6.86], [-11.7, 1.09, 7.91], [-10.34, -1.11, 8.01], [-5.13, -2.93, 8.78], [-6.54, -0.64, 8.84], [-7.92, -3.04, 9.23], [-9.17, -0.44, 9.31], [-6.31, -3.49, 10.33], [-7.61, -1.39, 10.39], [-12.97, 0.44, 11.27], [-5.98, -1.84, 11.38], [-7.41, -4.29, 11.69], [-8.86, -2.0, 11.78], [-11.74, 1.04, 12.73], [-10.4, -1.04, 12.81], [-5.07, -2.88, 13.69], [-6.52, -0.61, 13.82], [-7.97, -3.02, 14.14], [-9.21, -0.43, 14.29], [-6.33, -3.43, 15.13], [-7.59, -1.4, 15.24], [-13.05, 0.37, 16.05], [-5.94, -1.85, 16.24], [-7.42, -4.18, 16.64], [-8.79, -1.92, 16.87], [-11.96, 1.1, 17.32], [-10.62, -0.8, 18.02], [-12.95, 2.07, 18.67], [-6.53, -0.66, 18.64], [-13.03, 0.16, 31.78], [-11.39, -2.02, 31.8], [-11.36, 0.71, 31.34], [-4.7, 1.98, 29.77], [-13.04, -0.22, 29.34], [-11.4, -2.35, 29.05], [-11.39, -1.21, 27.48], [-11.35, 1.52, 27.11], [-13.04, -0.63, 26.72], [-13.03, 0.52, 25.2], [-11.4, -1.63, 24.82], [-11.36, 1.1, 24.44], [-4.71, 2.23, 22.88], [-13.03, 0.12, 22.51], [-11.39, -2.08, 22.17], [-11.36, -0.89, 20.8], [-4.65, 1.87, 20.02], [-12.97, -0.46, 20.0], [-9.71, 0.16, 31.78], [-8.07, -2.02, 31.8], [-8.04, 0.71, 31.34], [-9.75, -2.9, 29.77], [-9.72, -0.22, 29.34], [-8.08, -2.35, 29.05], [-8.07, -1.21, 27.48], [-8.03, 1.52, 27.11], [-9.72, -0.63, 26.72], [-9.71, 0.52, 25.2], [-8.08, -1.63, 24.82], [-8.03, 1.1, 24.44], [-9.75, -2.66, 22.97], [-9.71, 0.09, 22.58], [-8.07, -2.08, 22.2], [-8.11, -0.96, 20.8], [-9.76, -3.02, 20.3], [-9.7, -0.4, 20.04], [-6.39, 0.16, 31.78], [-4.75, -2.02, 31.8], [-4.72, 0.71, 31.34], [-6.43, -2.9, 29.77], [-6.39, -0.22, 29.34], [-4.76, -2.35, 29.05], [-4.75, -1.21, 27.48], [-4.71, 1.52, 27.11], [-6.4, -0.63, 26.72], [-6.39, 0.52, 25.2], [-4.76, -1.63, 24.82], [-4.72, 1.1, 24.43], [-6.44, -2.64, 22.91], [-6.38, 0.11, 22.51], [-4.77, -2.09, 22.15], [-4.75, -0.84, 20.7], [-6.43, -3.02, 20.1], [-6.45, -0.47, 20.06], [-3.07, 0.16, 31.78], [-9.67, 2.85, 31.8], [-1.4, 0.71, 31.34], [-11.34, 1.98, 29.77], [-3.07, -0.22, 29.34], [-9.67, 2.52, 29.05], [-9.66, 3.66, 27.48], [-9.76, -3.35, 27.11], [-3.08, -0.63, 26.72], [-3.07, 0.52, 25.2], [-9.67, 3.24, 24.82], [-9.77, -3.78, 24.46], [-11.34, 2.23, 22.92], [-3.08, 0.1, 22.53], [-9.67, 2.82, 22.16], [-9.69, 3.94, 20.68], [-11.33, 1.84, 20.26], [-3.17, -0.42, 19.95], [-16.35, 0.16, 31.78], [-6.34, 2.85, 31.8], [-14.68, 0.71, 31.34], [-8.02, 1.98, 29.77], [-7.99, 4.65, 29.34], [-6.35, 2.52, 29.05], [-6.34, 3.66, 27.48], [-6.44, -3.35, 27.11], [-7.99, 4.24, 26.72], [-8.12, -4.35, 25.2], [-6.35, 3.24, 24.82], [-14.67, 1.1, 24.44], [-8.02, 2.24, 22.9], [-16.35, 0.08, 22.56], [-6.34, 2.82, 22.12], [-14.7, -0.87, 20.72], [-8.09, 1.78, 20.17], [-8.02, 4.37, 19.98]], "largest_force_eV_per_A": 0.069}, "notes_on_the_results": {"warnings": ["The joined cell has rearranged, moving an atom of O in MoO₂ by 1.8 Å, and another search could end elsewhere."]}, "run_times": ["structure search with the learned potential PET-MAD and D3 (180 atoms): 498 s on 16 vCPUs (AMD EPYC).", "r²SCAN+rVV10 relaxation of a slab in our DFT code, 3 runs (90 to 180 atoms): 145 to 422 s each on 16 vCPUs (AMD EPYC, Intel Xeon).", "r²SCAN+rVV10 single point of a slab in our DFT code, 3 runs (90 to 180 atoms): 81 to 381 s each on 16 vCPUs (Intel Xeon)."]}